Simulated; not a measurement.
{"formula": "MgCuGa", "space_group": "Pnma", "property": "Bader charges", "method": {"name": "r²SCAN, with Bader's analysis of the density", "program": "our DFT code", "known_error": "In our tests on over 100 crystals, our DFT code's and VASP's mean charges of an element differed by 0.01 e in the median, and by about 0.3 e at most, in perchlorates, where our DFT code's match a calculation with all the electrons."}, "notes": ["A Bader charge is not an oxidation state: in a salt it's usually smaller, and in an alloy it also counts how the atoms share the space.", "Our own script averages the atoms' charges, and gives any maximum of the density on a bond between two like atoms of a non-metal or metalloid to those atoms.", "Electrons between the atoms, as in an electride, count as an atom's unless the density has a maximum there."], "caution": "The crystal's structure or ground state is in some doubt; see the notes after the results.", "structure": {"cell": {"a": 6.292, "b": 3.97, "c": 7.6}, "sites": [["Mg", "4c", -0.0262, 0.25, 0.1743], ["Cu", "4c", 0.2242, 0.25, 0.6436], ["Ga", "4c", 0.3438, 0.25, 0.9515]], "relaxed_in": "r²SCAN", "starting_structure": "a calculated one from the Open Quantum Materials Database"}, "values": {"mean_charges_e": {"Mg": 1.58, "Cu": -1.08, "Ga": -0.51}, "mean_basin_volumes_Å3": {"Mg": 6.3, "Cu": 20.7, "Ga": 20.4}}, "ground_state": {"method": "r²SCAN", "program": "our DFT code", "energy_above_hull_meV_per_atom": 38, "magnetic_order": "none"}, "notes_on_the_results": {"notes": ["The remaining notes are on the crystal's structure and ground state.", "The crystal's relaxation moved far from the starting structure.", "The crystal lies 38 meV per atom above another structure of this formula, one from our own calculations in space group Cmcm."]}, "run_times": {"this_property": ["Our DFT code, r²SCAN single point with Bader charges (12 atoms, 480 k-points): 26 s on 16 vCPUs (Intel Xeon)."]}}